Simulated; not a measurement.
{"formula": "RbBS3", "space_group": "P2_1/c", "property": "band gap", "method": {"name": "HSE06, without phonons or spin–orbit coupling, but for the values that name the coupling", "program": "dft", "known_error": "In our tests on 150 semiconductors to which it gave 1 to 4 eV, HSE06 missed the measured gap by 0.3 eV on average, and was up to about 1 eV too narrow in ionic ones."}, "notes": ["HSE06's band edges were sought on its k-mesh, at points where the ground state's bands lie at or near their edges, and where its own levels pointed to a narrower gap. So a place that symmetry doesn't fix is usually taken from those bands, and is only rough.", "Coordinates of k are in the reciprocal axes of the conventional cell."], "structure": {"cell": {"a": 7.128, "b": 11.925, "c": 5.83, "beta": 105.04}, "sites": [["Rb", "4e", 0.2412, 0.0802, 0.2976], ["B", "4e", 0.2084, 0.7317, 0.1839], ["S", "4e", 0.0557, 0.6962, 0.8731], ["S", "4e", 0.31, 0.5972, 0.348], ["S", "4e", 0.4337, 0.6772, 0.6689]], "relaxed_in": "r²SCAN", "starting_structure": "a measured one from the Crystallography Open Database"}, "values": {"band_gap_eV": 3.47, "gap_type": "indirect", "valence_top_at": "near k = (0.06, 0.06, −0.14)", "conduction_bottom_at": "near k = (0.15, 0.01, 0.34)", "least_direct_gap_eV": 3.57, "least_direct_gap_at": "near k = (0.01, 0, 0.27)", "band_gap_with_spin_orbit_eV": 3.47}, "ground_state": {"method": "r²SCAN", "program": "dft", "energy_above_hull_meV_per_atom": 0, "band_gap_eV": 2.67, "magnetic_order": "none"}, "notes_on_the_results": {"notes": ["Spin–orbit coupling doesn't change the gap in r²SCAN on this structure, and so is taken not to change HSE06's."]}, "run_times": {"this_property": ["HSE06 single point with band energies (20 atoms, 24 k-points, bands at 7 k-points): 23 s on 32 vCPUs (AMD EPYC).", "r²SCAN+SOC single point with band energies (20 atoms, 24 k-points, with a search for the band edges over many further k-points): 26 s on 16 vCPUs (AMD EPYC).", "Together these used 19 vCPU-minutes.", "Of these, the runs added for a study of the band edges with spin–orbit coupling (methods run: r²SCAN+SOC) used 6.9 vCPU-minutes.", "A calculation may also rest on runs that weren't added for it."]}}